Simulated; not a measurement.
{"material": "amorphous Sc₅₀Y₅₀ oxide", "nominal_atomic_percent": {"O": 60.0, "Sc": 20.0, "Y": 20.0}, "how_its_cells_were_made": "The learned potential PET-MAD-S 1.6 cooled 6 melts of about 100 atoms (starting temperature 3700 to 4300 K) at 81 to 280 K/ps, with its pressure corrected to DFT's, to 45% of their starting temperature, and then to 300 K in a few ps. VASP, in r²SCAN+rVV10 without spin, then relaxed each glass's atoms and volume at 0 K. Springs kept the hot anions from pairing. So fast a quench leaves more disorder than a real glass has, and the composition may really crystallise or unmix.", "remarks": ["Some of these results are doubtful; see the notes after them."], "cells": 5, "density": {"method": "The volume that VASP's r²SCAN+rVV10 gave after the learned potential's quench.", "known_error": "It was 4% from the measured density (root mean square) in 45 oxide glasses and dense films.", "g_per_cm3": 4.51}, "thermal_conductivity": {"method": "Calculated by the harmonic theory of Allen and Feldman, in r²SCAN+rVV10 without spin, by our plane-wave PAW DFT code. That relaxed each cell's atoms again at its volume, to 0.003 eV/Å, and found its force constants by perturbation theory, at 500 eV and Γ. They were interpolated to 4×4×4 wavevectors, with the long-ranged forces of the Born charges. A mode's diffusivity sums its couplings to the others by the heat flux, and we gave that sum's delta function a Gaussian's standard deviation of 1.1 meV, which is four spacings of the lower half of the modes. The modes have Bose–Einstein statistics, and the structure is frozen at every temperature. Anharmonicity, the long free paths of sound waves, any electrons' heat and a film's interfaces are left out.", "known_error": "It usually reads low, and it failed its check on films. For about 55 bulk oxide glasses at room temperature, it gave a median 0.8 of the measured value, and 0.65 to 1.1 for eight in ten. About a quarter of those were measured as diffusivities, which we multiplied by our own heat capacities. For 19 oxide and nitride films the median was 0.8 too, but that range was 0.5 to 1.6, and it predicted the changes between one laboratory's films no better than assuming none. In–Zn and In–Ga–Zn oxides read 0.45 to 0.75, and no oxide of Hf or Zr could be checked. Other temperatures are nearly unchecked, and the cold values can be much lower still, as Si₃N₄'s was at 100 K.", "numerical_tests": "In tests on three to fourteen oxide cells each, other k-points, a higher cutoff or HSE06 moved the value at 300 K by under 2%. Twice the atoms moved Al₂O₃'s by 2%, and SiO₂'s by −1 ± 8%. VASP's force constants, with our own sum, agreed within 3% in two cells.", "cautions": ["Some of these results are doubtful; see the notes after them."], "at_300_k_w_per_m_k": 1.03, "its_standard_error_over_the_cells": 0.02, "by_cell_at_300_k_w_per_m_k": {"1": 0.985, "2": 1.09, "3": 1.01, "4": 1.04, "5": 1.03}, "thermal_diffusivity_at_300_k_mm2_per_s": 0.424, "by_temperature_w_per_m_k": {"100 K": 0.513, "150 K": 0.725, "200 K": 0.869, "250 K": 0.965, "300 K": 1.03, "400 K": 1.11, "500 K": 1.15, "600 K": 1.17}, "notes_on_the_results": {"cautions": ["In cell 2, some interpolated modes away from Γ are imaginary, and are left out.", "In cell 2, halving or doubling the Gaussian changes the value at 100 K by 10%."]}}, "minimum_thermal_conductivity": {"method": "Cahill and Pohl's formula, for comparison, with the speeds of sound from Voigt's averages of VASP's r²SCAN+rVV10 elastic constants. For those a learned potential proposed how the ions follow a strain.", "known_error": "For about 75 oxides and nitrides, the value at 300 K was a median 1.0 times the measured one, and 0.7 to 1.6 for eight in ten. Such cells' Young's moduli average about a fifth under the measured ones, so the speeds are probably a tenth low.", "longitudinal_and_transverse_speeds_km_per_s": [6.12, 3.2], "at_300_k_w_per_m_k": 1.1, "at_high_temperature_w_per_m_k": 1.2}, "thermodynamics": {"method": "Our harmonic sums over the same r²SCAN+rVV10 modes of our DFT code, at constant volume.", "known_error": "They weren't checked against measurements. They leave out anharmonicity, expansion, the glass transition and the configurational entropy.", "heat_capacity_j_per_g_k": {"100 K": 0.208, "150 K": 0.333, "200 K": 0.426, "250 K": 0.492, "300 K": 0.538, "400 K": 0.593, "500 K": 0.623, "600 K": 0.641}, "vibrational_entropy_at_300_k_j_per_k_and_mole_of_atoms": 19.6, "zero_point_energy_mev_per_atom": 63.5}, "vibrations": {"method": "Our sums over the same harmonic r²SCAN+rVV10 modes and Allen–Feldman diffusivities of our DFT code, with the cells pooled. A participation ratio is 1 where all atoms share a mode's energy equally.", "known_error": "They weren't checked against measurements. In four cells of various glasses, VASP's wavenumbers agreed within about 5 cm⁻¹ (root mean square). So small a cell describes the lowest band poorly, and overstates a localised mode's participation ratio.", "columns": ["per cent of the modes", "their mean diffusivity in mm²/s", "per cent of the conductivity at 300 K", "their mean participation ratio at Γ", "per cent of the infrared intensity at Γ, by the Born charges of every cell"], "by_wavenumber_per_cm": {"0 to 50": [1.1, 1.482, 4.9, 0.22, 0.1], "50 to 100": [5.2, 0.726, 11.3, 0.28, 1.1], "100 to 150": [8.8, 0.584, 15.1, 0.3, 1.9], "150 to 200": [9.6, 0.512, 13.9, 0.36, 4.0], "200 to 250": [9.4, 0.452, 11.7, 0.43, 7.8], "250 to 300": [9.3, 0.392, 9.5, 0.45, 9.8], "300 to 350": [9.7, 0.339, 8.1, 0.44, 15.7], "350 to 400": [10.1, 0.316, 7.4, 0.42, 18.1], "400 to 450": [9.6, 0.295, 6.1, 0.41, 18.3], "450 to 500": [8.1, 0.273, 4.4, 0.36, 10.6], "500 to 550": [5.5, 0.257, 2.6, 0.34, 5.5], "550 to 600": [4.2, 0.253, 1.8, 0.34, 2.3], "600 to 650": [4.5, 0.28, 1.9, 0.3, 2.0], "650 to 700": [3.1, 0.246, 1.0, 0.19, 1.7], "700 to 750": [1.4, 0.192, 0.3, 0.09, 0.8], "750 to 800": [0.2, 0.057, 0.0, 0.06, 0.1]}}, "dielectric_response": {"method": "Perturbation theory in r²SCAN+rVV10 by our DFT code, on a shifted 2×2×2 mesh, with the ions' part from the harmonic modes at Γ. One soft mode can dominate that part in a cell, so these are medians over every cell.", "known_error": "These weren't themselves checked against measurements. In 356 oxide cells both constants were a median 2% above those of a method in VASP, whose static constant erred by about 25% against measured oxides. That one was 1.6 to 1.8 times too high for five of nine films with much La or Zr, and only 0.4 to 0.6 of the four highest measured constants, those of Nb₂O₅, SrTa₂O₆, LaLuO₃ and a bismuth borate.", "electronic_dielectric_constant": 4.08, "static_dielectric_constant": 19.7, "mean_born_charges_e": {"O": -2.45, "Sc": 3.59, "Y": 3.75}}, "notes_on_the_results": {"remarks": ["2 of the 6 melts showed Bragg peaks at first, and ended amorphous only when cooled again, faster.", "1 of the 6 melts ended with crystallites or stacked layers, and is left out."]}, "run_times": ["r²SCAN+rVV10 relaxation, perturbation theory with a field and Allen–Feldman sums in our DFT code, 5 runs (100 atoms): 540 to 682 s each on 16 vCPUs (AMD EPYC)."]}